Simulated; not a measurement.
{"formula": "TaGe2", "space_group": "P6_222", "property": "surface energy and work function", "of": {"face": "(1 0 -1 0)", "terminations": ["Ta, with 2 Ge at 0.70 Å beneath it as cut", "2 Ge, with Ge at 0.70 Å beneath it as cut"]}, "method": {"name": "r²SCAN on a slab", "program": "dft", "known_error": "In our r²SCAN tests, work functions were 0.2 eV too low on average and up to 0.7 (37 faces of 16 crystals), and five elements' mean surface energies within 21% of measurement; compounds' are untested."}, "notes": ["The surface stress is rough: in our test on one face of a metal, it went from 0.8 to 1.9 N/m with the mesh and the thickness.", "The cut breaks 26.9 Ta–Ge (2.67 to 2.90 Å), 20.9 Ge–Ge (2.65 to 2.90 Å) and 6.0 Ta–Ta (3.35 Å) bonds per nm², for the two new faces together.", "The slab's two sides differ, so its energy and stress are their means, and any pair of numbers is in the order of the terminations.", "The slab is bare and stoichiometric. A learned potential (PET-OMat) chose its cut and starting positions, from which r²SCAN relaxed it, with its middle held. A reconstruction may have been missed, and no other thickness was tried.", "The values leave out spin–orbit coupling."], "structure": {"cell": {"a": 4.973, "c": 6.737}, "sites": [["Ta", "3c", 0.5, 0, 0], ["Ge", "6i", 0.1634, 0.3268, 0]], "relaxed_in": "r²SCAN", "starting_structure": "a measured one from the Crystallography Open Database", "slab": {"atoms": 27, "thickness_A": 12.9, "surface_cell": {"a": 4.97, "b": 6.74, "gamma": 90.0}}}, "values": {"mean_surface_energy_J_per_m2": 1.66, "work_function_eV": [3.94, 4.69], "mean_tensile_surface_stress_averaged_over_directions_N_per_m": 1.7, "outer_atoms_move_out_from_slab_middle_A": [{"Ta": -0.42}, {"Ge": -0.03}]}, "ground_state": {"method": "r²SCAN", "program": "dft", "energy_above_hull_meV_per_atom": 26, "magnetic_order": "none"}, "notes_on_the_results": {"notes": ["Another cut of this face gives 1.63 J/m²."]}, "run_times": {"this_property": ["The learned potential PET-OMat, screening and relaxations of candidate slabs, 3 runs (at most 112 atoms): from 22 s (1 face) to 2.9 min (14 faces) on 16 vCPUs, summing to 4.0 min.", "r²SCAN relaxation in a fixed cell, 4 runs (cell with vacuum): from 2.9 min (18 atoms, 64 k-points, 7 steps) to 23 min (54 atoms, 24 k-points, 7 steps) on 16 vCPUs, summing to 39 min.", "r²SCAN single point, 5 runs: from 22 s (18 atoms, 121 k-points, cell with vacuum) to 6.2 min (54 atoms, 55 k-points, cell with vacuum) on 16 vCPUs, summing to 12 min.", "r²SCAN single point, 3 runs (9 atoms): from 20 s (1,210 k-points) to 78 s (1,584 k-points) on 4 vCPUs (AMD EPYC), summing to 2.7 min.", "Together these used 15 vCPU-hours.", "These runs were for 4 cuts of its faces together."]}}